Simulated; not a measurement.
{"title": "A matched pair for the selective deposition of Ru: Ru(EtCp)₂, with no inhibitor, on oxidised W and on SiOCH", "precursor": "Ru(EtCp)₂ [bis(ethylcyclopentadienyl)ruthenium]", "co-reactant": "H₂ [hydrogen]", "series": ["Selective deposition: Ru(EtCp)₂ [bis(ethylcyclopentadienyl)ruthenium], with no inhibitor, on two surfaces. The first is each member in turn, and the second is methylated amorphous SiO₂ (a model of SiOCH), with 2.8 Si–CH₃ and 1.4 OH per nm²"], "method": "Plane-wave PAW DFT, on periodic slabs. Learned potentials quenched any glass and proposed the poses and paths, and r²SCAN+rVV10 refined the lowest, so it gives the structures, bond lengths and charges. The other functionals' energies are single points on those structures, with hybrids only where the slab has a gap. A lower pose or path may exist, and only a few sorts of first reaction were searched.", "known_errors": "Such calculations failed our test of whether they predict a measured selectivity. A kinetic rule, which we fixed beforehand, turned their energies into a call of growth on one surface, on the other, or with no selectivity. It was right for 22 of 50 published cases (44%), where always saying “no selectivity” is right for 25. Of the 25 selective cases it got 6 and had 3 backwards, and it called 9 of the other 25 selective. Where all the functionals agreed it was right for 19 of 38. On 24 further cases it got 11, as does that same guess. This tests the slabs, the energies and that rule together, and says nothing of any one energy's accuracy. The simpler comparisons of rates that are given here weren't tested themselves, and neither they nor the methods' agreement should be read as a forecast of whether or where a film grows. Each surface is one small, ideal patch, which is taken to stay as it is. A rate is that of the most reactive site that was found, however scarce, so a face with few such sites can seem as reactive as one with many. Steps, grain boundaries, dirt, later reactions, the precursor's decomposition in the gas and the growth of nuclei are left out, so a ratio of first steps' rates isn't a film's selectivity. This method's transition states missed our check against measurements: r²SCAN+rVV10 put 18 of 19, mostly of small molecules on silicon and metals, lower against the gas than experiments do, and was off by 0.38 eV on average (76% of their mean size, or 3.7 decades in a rate at 250 °C), and rev-vdW-DF2 by 0.30 eV (59%). A second check judged r²SCAN+rVV10's mean errors by pass marks that we fixed beforehand. Its measurements are mostly of small molecules, and its desorptions mostly of weakly bound ones, near 200 K. The 55 free-energy barriers to desorption from metals were 22% off, mostly too high, which passes, but is no better than guessing one value for all (rev-vdW-DF2 was 30% off, mostly too low, and misses). Without Au and Ag r²SCAN+rVV10's error is 32%, which would miss. The 31 on bare oxides and graphite were 18% off, which passes (rev-vdW-DF2 was 29% off, and misses). The 20 prefactors of desorption were 1.5 decades off, mostly too high, which only just passes, but is no better than guessing one value for all. The 16 free-energy barriers to a first reaction on metals were 26% off, mostly too low, which misses (rev-vdW-DF2 was 26% off, mostly too low, and misses). The 14 free-energy barriers to a layer's decomposition on metals were 51% off, mostly too high, which misses, and is no better than guessing one value for all (rev-vdW-DF2 was 50% off, and misses). The worst was four times too high, in a perfect layer that left its fragments no free site, and 3 more layers gave no value. The 10 chances that a precursor reacts at a collision were 4.2 decades off, too high in 8, which misses, and is no better than guessing one value for all (rev-vdW-DF2 was 4.0 decades off, too high in 8, and misses). About half of those references are our estimates from the dose that saturates a face, whereas the calculation is for its best site. The 12 chances that H₂ or CH₄ reacts at a collision with a metal were 1.6 decades off, too high in 12, which passes (rev-vdW-DF2 was 1.0 decades off, too high in 10, and passes). The 43 full layers' densities were 27% off, which misses. On metals the outcome was right for 42 of 43 molecules that react on heating, and 18 of 27 that leave whole, which misses. Another 5 of its slowest cases hadn't ended. No rate was checked for a precursor of Mo, Ru or Hf, on a native oxide, or for any precursor on a layer. The SiOCH slab may not be in its lowest form. ", "definitions": "Energies are electronic ones, in eV, with no zero-point term. A binding energy, a top and a reaction energy count from the surface and the molecule apart, and are negative where they lie lower. A reaction's top is its highest saddle, or what stands in for one, and its products may lie higher still. Its barrier is that top above the whole molecule's bound state, as it's given. No barrier was searched between that state and the gas or a path's start, so the desorption barrier is taken as the binding's size. A reaction's values are those of the site where its path was followed, and its product may lie lower at another. A table of the fastest reaction's rates takes each method's own fastest at each temperature. A star marks what is bound to the surface, and ·H a molecule or ligand that has taken up a hydrogen.", "rates": {"about": "Rates are by transition-state theory, from each named method's energies on r²SCAN+rVV10's structures, with a value for each temperature. The spread is the range of the methods' logarithms. rev-vdW-DF2 and optB88-vdW are close kin, so their agreement shows little. Gases are ideal, with their translation, rigid rotation, symmetry number and spin. Calculated vibrations are r²SCAN+rVV10's harmonic ones, of the whole molecule and of the surface's light atoms that it engages. A small imaginary one counts as real, and any under 50 cm⁻¹ is raised to that. Estimated vibrations come from a rule of ours, which turns a gas's rigid motions into soft vibrations and is fitted to calculated ones, so their prefactors are only typical ones. On 919 calculated states, most of them outside that fit, it misses the free energy's thermal part by 12% on average (about 13-fold in a rate at 280 °C), and by far more with bulky ligands, so it's shifted to match a like calculated state where there is one. Where H₂ meets a precursor's fragment, the estimate for a top or an added product is instead the median of the like calculated ones, which misses those by 7% on average. Every site is taken to cover 0.2 nm², to match the calculated one, to ignore its neighbours and to trap each molecule that strikes it while it's empty. Desorption follows from that by detailed balance. “At once” marks a constant over kT/h, about 10¹³ s⁻¹, where this theory fails and no spread is given. A reaction's rate is how fast an unreacted site is converted for good, if that were its only reaction. A product can fall back until its by-product leaves, or until a further step uses it up, which is assumed to take a second. Only the time that a site spends unreacted is counted, so a rate can exceed that step's. The rate includes the wait for a molecule, so it can't exceed the collisions, and methods that all reach that limit may still differ on the barrier. Tunnelling, other conformers and a weakly bound molecule's free gliding are left out, so the spread isn't the whole error. These are single steps on an ideal face, and not rates of growth.", "celsius": [150, 250, 350], "pressures_Pa": {"precursor": 10, "co-reactant": 100}}, "surfaces": {"oxidised W": {"is": "amorphous WO₃ with 4.1 OH per nm² (a model of tungsten's native oxide)", "note": "This is one patch of 1.5 nm² of one glass, whose sites differ from each other and from other patches'. All of its W is W(VI), where a real native oxide has lower oxides and the metal beneath it, which can take or give electrons.", "slab's_band_edges_from_the_vacuum_eV": {"r²SCAN+rVV10": {"highest_filled": -8.19, "lowest_empty": -5.36}, "HSE06-D3(BJ)": {"highest_filled": -8.97, "lowest_empty": -5.14}}}, "SiOCH": {"is": "methylated amorphous SiO₂ (a model of SiOCH), with 2.8 Si–CH₃ and 1.4 OH per nm²", "note": "This is one patch of 1.5 nm² of one glass, whose sites differ from each other and from other patches'. It has strained small rings, and hollows about 5 Å deep. Its methyls are all on top, where a real low-k film also has them inside, and often pores.", "slab's_band_edges_from_the_vacuum_eV": {"r²SCAN+rVV10": {"highest_filled": -7.73, "lowest_empty": -1.43}, "HSE06-D3(BJ)": {"highest_filled": -8.57, "lowest_empty": -1.24}}}}, "precursor_on_the_clean_surfaces": {"SiOCH": {"cell": "1.45 nm², 109 atoms before the gas, 1×1 k-points and 540 eV", "whole_molecule": {"shortest_distances_Å": {"its C to the face's H": 2.1}, "bader_charge_of_the_bound_molecule_e": 0.03, "binding_energy_eV": {"r²SCAN+rVV10": -0.84, "rev-vdW-DF2": -0.77, "optB88-vdW": -1.1, "HSE06-D3(BJ)": -0.97, "ωB97M-V": -0.9, "spread": "0.33 eV (39%)"}, "vibrations": "calculated", "desorption": {"log10_prefactor_per_second_at_250_C": 17.3, "log10_rate_constant_per_second": {"r²SCAN+rVV10": [8.6, 10.3, 11.4], "rev-vdW-DF2": [9.3, 10.9, 11.9], "optB88-vdW": [5.5, 7.8, 9.3], "HSE06-D3(BJ)": [7.0, 9.0, 10.3], "ωB97M-V": [7.8, 9.6, 10.8], "spread": [3.8, 3.1, 2.6]}}}, "fastest_reaction_by_r²SCAN+rVV10_at_250_C": {"equation": "O–H* + Ru(EtCp)₂ → O–Ru(EtCp)* + EtCpH", "doubts": ["Some of these results are doubtful; see the notes after them."], "sort": "exchange of its EtCp with the face's O–H", "lengths_at_its_top_Å": {"O–H, parting": 1.24, "H–C, forming": 1.35, "Ru–O, forming": 2.17}, "barrier_eV": {"r²SCAN+rVV10": 2.02, "rev-vdW-DF2": 1.98, "optB88-vdW": 1.91, "HSE06-D3(BJ)": 2.21, "ωB97M-V": 2.35, "spread": "0.44 eV (22%)"}, "top_eV": {"r²SCAN+rVV10": 1.18, "rev-vdW-DF2": 1.2, "optB88-vdW": 0.81, "HSE06-D3(BJ)": 1.24, "ωB97M-V": 1.44, "spread": "0.63 eV (53%)"}, "reaction_energy_with_the_by_product_in_the_gas_eV": {"r²SCAN+rVV10": 1.98, "rev-vdW-DF2": 1.89, "optB88-vdW": 1.57, "HSE06-D3(BJ)": 1.96, "ωB97M-V": 2.02, "spread": "0.45 eV (23%)"}, "desorption_barrier_of_the_by_product_eV": {"r²SCAN+rVV10": 1.73, "rev-vdW-DF2": 1.62, "optB88-vdW": 1.71, "HSE06-D3(BJ)": 1.57, "ωB97M-V": 1.57, "spread": "0.16 eV (9%)"}, "vibrations": "calculated", "log10_prefactor_per_second_at_250_C": 12.2, "notes_on_the_results": {"doubts": ["A stretch of its way has no located saddle, and a higher one may lie there."]}}, "log10_rate_of_the_fastest_reaction_per_site_per_second": {"r²SCAN+rVV10": [-18.6, -14.5, -11.5], "rev-vdW-DF2": [-17.8, -13.6, -10.9], "optB88-vdW": [-13.9, -8.3], "HSE06-D3(BJ)": [-18.7, -11.4], "ωB97M-V": [-19.5, -15.1, -12.5]}}}, "co_reactant_on_the_clean_surface": {"oxidised W": {"cell": "1.46 nm², 105 atoms before the gas, 1×1 k-points and 540 eV", "doubts": ["Some of these results are doubtful; see the notes after them."], "whole_molecule": {"shortest_distances_Å": {"its H to the face's H": 2.03}, "bader_charge_of_the_bound_molecule_e": 0.01, "binding_energy_eV": {"r²SCAN+rVV10": -0.1, "rev-vdW-DF2": -0.09, "optB88-vdW": -0.11, "HSE06-D3(BJ)": -0.12, "ωB97M-V": -0.1, "spread": "0.03 eV (30%)"}, "vibrations": "calculated", "desorption": {"log10_rate_constant_per_second": {"r²SCAN+rVV10": ["at once", "at once", "at once"], "rev-vdW-DF2": ["at once", "at once", "at once"], "optB88-vdW": ["at once", "at once", "at once"], "HSE06-D3(BJ)": [12.9, 13.0, 13.0], "ωB97M-V": ["at once", "at once", "at once"]}}}, "fastest_reaction_by_r²SCAN+rVV10_at_250_C": {"equation": "OH* + H₂ → H* + H₂O", "doubts": ["Some of these results are doubtful; see the notes after them."], "sort": "condensation of its H–H with the face's O–H group", "lengths_at_its_top_Å": {"H–H, parting": 0.91, "H–O, forming": 1.34, "W–H, forming": 1.92}, "barrier_eV": {"rev-vdW-DF2": 1.65, "optB88-vdW": 1.72, "HSE06-D3(BJ)": 1.66, "ωB97M-V": 1.85}, "top_eV": {"rev-vdW-DF2": 1.56, "optB88-vdW": 1.61, "HSE06-D3(BJ)": 1.53, "ωB97M-V": 1.75}, "reaction_energy_with_the_by_product_in_the_gas_eV": {"r²SCAN+rVV10": 1.24, "rev-vdW-DF2": 1.17, "optB88-vdW": 1.23, "HSE06-D3(BJ)": 0.98, "ωB97M-V": 1.02, "spread": "0.26 eV (21%)"}, "vibrations": "calculated and estimated", "notes_on_the_results": {"doubts": ["A constrained structure stands in for its transition state, so its rate is rough."]}}, "other_reactions": [{"equation": "H₂ → H* + H*", "r²SCAN+rVV10": {"top_eV": 1.65, "reaction_energy_eV": 0.95}, "notes_on_the_results": {"doubts": ["At 250 °C its product mostly falls back."]}}], "notes_on_the_results": {"doubts": ["D3's coefficients for W switch near these structures, by a step of about 0.12 eV for each such atom, so HSE06-D3(BJ)'s values are less sure."]}}}, "co_reactant_on_what_the_precursor_leaves_at_250_C": {"SiOCH": {"the_fragment": "It's the product of O–H* + Ru(EtCp)₂ → O–Ru(EtCp)* + EtCpH. The fragment is taken as given. By r²SCAN+rVV10 at 250 °C and 10 Pa it forms at 10^-14.5 s⁻¹ for each site. That first reaction has doubts of its own. An atom that is called the face's may be the fragment's.", "cell": "1.45 nm², 125 atoms before the gas, 1×1 k-points and 540 eV", "whole_molecule": {"shortest_distances_Å": {"its H to the face's Ru": 1.72}, "its_most_stretched_bond": "H–H, by 15%", "bader_charge_of_the_bound_molecule_e": -0.03, "binding_energy_eV": {"r²SCAN+rVV10": -0.53, "rev-vdW-DF2": -0.43, "optB88-vdW": -0.41, "HSE06-D3(BJ)": -0.53, "ωB97M-V": -0.49, "spread": "0.12 eV (23%)"}, "vibrations": "calculated", "desorption": {"log10_prefactor_per_second_at_250_C": 15.3, "log10_rate_constant_per_second": {"r²SCAN+rVV10": [10.1, 11.1, 11.8], "rev-vdW-DF2": [11.3, 12.1, 12.6], "optB88-vdW": [11.5, 12.2, 12.7], "HSE06-D3(BJ)": [10.1, 11.1, 11.8], "ωB97M-V": [11.5, 12.1]}}}, "fastest_reaction_by_r²SCAN+rVV10_at_250_C": {"equation": "Ru(EtCp)* + H₂ → RuH* + EtCpH", "doubts": ["Some of these results are doubtful; see the notes after them."], "sort": "transfer of its hydrogen to the fragment's EtCp", "lengths_at_its_top_Å": {"H–H, parting": 2.02, "H–C, forming": 1.5, "Ru–H, forming": 1.54}, "reaction_energy_with_the_by_product_in_the_gas_eV": {"r²SCAN+rVV10": 3.14, "rev-vdW-DF2": 3.48, "optB88-vdW": 3.49, "HSE06-D3(BJ)": 3.05, "ωB97M-V": 3.08, "spread": "0.44 eV (14%)"}, "the_same_with_the_product_settled_to_a_lower_form_which_the_rates_do_not_use_eV": {"r²SCAN+rVV10": 3.03, "rev-vdW-DF2": 3.35, "optB88-vdW": 3.36, "HSE06-D3(BJ)": 2.93, "ωB97M-V": 2.91, "spread": "0.45 eV (15%)"}, "desorption_barrier_of_the_by_product_eV": {"r²SCAN+rVV10": 3.23, "rev-vdW-DF2": 3.51, "optB88-vdW": 3.51, "HSE06-D3(BJ)": 3.06, "ωB97M-V": 2.91, "spread": "0.60 eV (19%)"}, "vibrations": "calculated", "log10_prefactor_per_second_at_250_C": 13.3, "notes_on_the_results": {"doubts": ["By r²SCAN+rVV10 at 250 °C its product mostly falls back, so its rate rests on the assumed further step, and would be higher if that is quicker.", "Another proposed path, which might be lower, came to nothing in DFT.", "The total spin changes on its way, and that crossing wasn't calculated."]}}, "other_reactions": [{"equation": "Ru(EtCp)* + H₂ → RuH(EtCp)* + H*, with that H on an atom that held the fragment", "doubts": ["Some of these results are doubtful; see the notes after them."], "r²SCAN+rVV10": {"reaction_energy_eV": 0.22}, "notes_on_the_results": {"doubts": ["At 250 °C its product mostly falls back.", "Its reaction energy is that of a lower form of the product, to which no way was calculated."]}}]}}, "comparison": {"about": "These are calculated steps on ideal slabs, and no forecast of whether or where a film grows, even where the methods agree. A rule that we built on such steps called 22 of 50 published cases of selective deposition rightly (44%), where always saying “no selectivity” gets 25. What follows comes from the same states as the rates above. The precursor's uptake is how often an empty site gains it for at least a second. Where the bound molecule stays that long, every collision is assumed to count, less any that a calculated saddle before that state turns back. Otherwise it's the collisions times the chance of its likeliest reaction that leaves its central atom there. It has a range where a product can fall back or carry that atom off, or where the whole molecule, if it ignored its neighbours, would fill most sites but leaves within a second, as the further step that uses that state up takes a second or no time. Where r²SCAN+rVV10 has a by-product leave within that second, its calculated exit is the further step, and gives no range.", "log10_of_the_precursor's_uptake_on_oxidised W_over_that_on_SiOCH": {"r²SCAN+rVV10": ["8.9 to 12.9", 10.7, 9.1], "rev-vdW-DF2": ["8.9 to 11.8", 9.6, 8.2], "optB88-vdW": ["7.3 to 18.1", 9.1, 7.7], "HSE06-D3(BJ)": ["10.0 to 13.4", 10.9, 9.3], "spread": [6.3, 1.8, 1.6]}, "at_250_C": "By r²SCAN+rVV10, on oxidised W the precursor is taken up by reacting (O–H* + Ru(EtCp)₂ → O–Ru(EtCp)* + EtCpH), at about 10^-4 s⁻¹. On oxidised W that reaction may have an easier way than the one that is given, so the rate may be too low. On SiOCH the precursor is taken up by reacting (O–H* + Ru(EtCp)₂ → O–Ru(EtCp)* + EtCpH), at under 10^-10 s⁻¹. On SiOCH part of that reaction's way has no calculated top, so the rate may be too high. Its calculated uptake is at least tenfold faster on oxidised W by all 4 methods."}}